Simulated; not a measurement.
{"formula": "Bi2FeO6", "space_group": "P4_2/mnm", "property": "magnetic ordering temperature, exchange couplings and magnons", "method": {"name": "r²SCAN linear response, with a classical Monte Carlo", "program": "The DFT code and UppASD 6.0.2"}, "notes": ["The spins are turned slightly, with all the electrons free to relax, and the energy is mapped on E = −Σ J e·e over pairs of unit vectors, so a positive J favours parallel spins.", "The response leaves out the U with which the crystal was relaxed.", "The Curie–Weiss temperature is much rougher than an ordering temperature, and can have the wrong sign where couplings compete.", "A coupling's neighbours are the number of such pairs that an atom of its first site has, on average.", "The values leave out spin–orbit coupling.", "The remaining notes are on the crystal's structure and ground state.", "r²SCAN+U can choose the wrong magnetic order, or give one to a crystal that really has none."], "caution": "Some of these results are doubtful; see the notes after them.", "structure": {"cell": {"a": 4.876, "c": 9.916}, "sites": [["Bi", "4e", 0, 0, 0.3335], ["Fe", "2a", 0, 0, 0], ["O", "4f", 0.2962, 0.2962, 0], ["O", "8j", 0.3122, 0.3122, 0.3415]], "relaxed_in": "r²SCAN+U (U = 2.5 eV on Fe)", "starting_structure": "a guess, made by putting other elements into another crystal's structure, and relaxing or resizing it with learned potentials"}, "values": {"curie_temperature_K": 175, "mean_field_temperature_K": 234, "curie_weiss_temperature_K": 234, "model_keeps_the_order": true, "magnon_bandwidth_meV": 42, "spin_wave_stiffness_meV_Å2": 115, "exchange_stiffness_pJ_per_m": 1.7, "mean_spins_with_what_they_induce_μB": {"Fe": 4.38}, "chief_couplings": [{"pair": "Fe–Fe", "distance_Å": 4.88, "neighbours": 4, "J_meV": 5.21}, {"pair": "Fe–Fe", "distance_Å": 6.04, "neighbours": 8, "J_meV": 5.61}, {"pair": "Fe–Fe", "distance_Å": 6.9, "neighbours": 2, "J_meV": -6.01}, {"pair": "Fe–Fe", "distance_Å": 6.9, "neighbours": 2, "J_meV": 1.87}, {"pair": "Fe–Fe", "distance_Å": 9.17, "neighbours": 16, "J_meV": 0.12}, {"pair": "Fe–Fe", "distance_Å": 12.08, "neighbours": 4, "J_meV": 0.33}, {"pair": "Fe–Fe", "distance_Å": 12.08, "neighbours": 4, "J_meV": 0.11}]}, "ground_state": {"method": "r²SCAN+U", "program": "dft", "energy_above_hull_meV_per_atom": 65, "magnetic_order": "ferromagnetic"}, "notes_on_the_results": {"notes": ["An oxide or a halide without a gap is often a false metal, whose couplings can be far from the real crystal's.", "In this calculation it is a metal.", "All of one atom's couplings add up to: Fe +60.4 meV. The model fades them out between 12 and 24 Å, and each sum is of the faded ones, though the chief couplings are given whole.", "In the model this order is stable against every small turn, so no spiral, canting or other order lies lower.", "The magnons are from linear spin-wave theory without anisotropy. Their stiffness is the geometric mean of three principal values that run from 67 to 340 meV Å². The higher magnons would be broadened by the electrons' spin flips.", "The response is on a k-mesh of 432 points, with a smearing of 0.1 eV.", "A metal's distant couplings converge slowly. In our test on 142 metals of up to 16 atoms, by the force theorem, a k-mesh 1.5 times as fine, with the couplings faded out by 36 Å, changed the mean-field temperature by a median 1%. It changed those stiffnesses and magnon speeds that we would give as values by a median 3%, and one in ten by over 14%, and it reversed the order's stability against small turns in 9 of the metals.", "The remaining notes are on the crystal's structure and ground state.", "The crystal comes out as a metal with its U, which suits insulators: a U favours moments, and an order of charges or orbitals that would open a gap can be missed."]}, "run_times": {"this_property": ["r²SCAN single point (18 atoms, 64 k-points, spin-polarised, light settings): 22 s on 4 vCPUs (AMD EPYC).", "r²SCAN single point with exchange couplings (18 atoms, 432 k-points, spin-polarised): 8.4 min on 8 vCPUs (Intel Xeon).", "UppASD, classical Heisenberg Monte Carlo temperature scan with the model's ground state and spin waves (2 spins and 504 couplings per cell, supercells of some thousands of spins): 6.0 min on 2 vCPUs (AMD EPYC).", "Together these used 81 vCPU-minutes."]}}